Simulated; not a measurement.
{"formula": "AgReO4", "space_group": "Pmn2_1", "property": "relaxed structure and formation energy", "method": {"name": "r²SCAN", "program": "our DFT code", "known_error": "On oxides and halides in our tests, it missed measured formation enthalpies by 0.07 eV per atom and volumes by 1% on average. Its competing phases and elements may have used any of our builds. Put on one zero, their energies agreed within 0.13 meV per atom in nine of ten, but about one magnetic run in fifty ended in another state."}, "notes": ["The values with spin–orbit coupling rest on a further run, with no atom moved. All the others leave it out. In our tests on six compounds, our DFT code and VASP differed by 0.01 eV per atom on average in the coupling's effect on the formation energy.", "The hull is built from a list of measured and predicted phases of these elements, in the same method. Most of those were relaxed by a learned potential and then loosely by DFT, which in a few left the potential's cell as it was.", "In our tests the cohesive energies of 22 transition metals missed by 0.4 eV per atom on average, and a compound carries its elements' errors in proportion.", "A label such as O1 counts that element's sites, in the structure's order.", "The formation energy is relative to fcc Ag, hcp Re and O₂ molecules.", "r²SCAN puts Cu's and Ag's filled d levels too high, so such a compound's gap is typically 0.8 to 1.5 eV too narrow, and can close.", "With spin–orbit coupling a gap in r²SCAN is usually too narrow, so it needn't be nearer the real one than the gap without."], "values": {"formation_energy_eV_per_atom": -1.384, "energy_above_hull_meV_per_atom": 31, "cohesive_energy_eV_per_atom": 5.01, "band_gap_eV": 2.73, "gap_is_direct": false, "least_direct_gap_eV": 2.97, "density_g_per_cm3": 6.34, "volume_Å3_per_atom": 15.64, "magnetic_order": "none", "formation_energy_with_spin_orbit_eV_per_atom": -1.37, "band_gap_with_spin_orbit_eV": 2.61, "least_direct_gap_with_spin_orbit_eV": 2.87, "dimensions_of_bonding": 3, "is_polar": true, "nearest_neighbours_Å": {"Re–O": 1.73, "Ag–O": 2.31}, "neighbours": {"Ag": "6 O (4 at 2.31 to 2.42 and 2 at 2.88 Å) [1 more O at 3.05 Å]", "Re": "4 O (2 at 1.73 and 2 at 1.74 Å) [ReO₄ tetrahedron]", "O1": "1 Re at 1.73 Å and 1 Ag at 2.37 Å (Re–O–Ag 133°)", "O2": "1 Re at 1.73 Å and 1 Ag at 2.42 Å (Re–O–Ag 114°)", "O3": "1 Re at 1.74 Å and 2 Ag at 2.31 and 2.88 Å"}, "shortest_distances_of_other_pairs_Å": {"Ag–Re": 3.5}, "lowest_mixture_of_other_formulas": [{"formula": "Re2O7", "space_group": "P2_12_12_1", "share_of_atoms": 0.75, "formation_energy_eV_per_atom": -1.64, "structure_is_from": "the Materials Project"}, {"formula": "Ag2O", "space_group": "Pn-3m", "share_of_atoms": 0.25, "formation_energy_eV_per_atom": -0.148, "structure_is_from": "the Materials Project"}], "energy_above_that_mixture_meV_per_atom": -117}, "measured": ["Measured on AgReO4 (I41/a): density 7.05 g/cm³ (298 K).", "Measured on AgReO4 (I41/a): density 6.933 g/cm³.", "Measured on AgReO4 (I41/a): formation enthalpy -176 kcal/mol (298 K).", "Measured on ReAgO4 (I41/a): volume 14.18 Å³/atom (297 K, diffraction)."], "structure": {"cell": {"a": 7.112, "b": 5.224, "c": 5.051}, "sites": [["Ag", "2a", 0, 0.1028, 0], ["Re", "2a", 0, 0.6376, 0.5006], ["O", "2a", 0, 0.3177, 0.4123], ["O", "2a", 0, 0.6656, 0.8428], ["O", "4b", 0.1989, 0.7869, 0.3752]], "relaxed_in": "r²SCAN", "before_relaxation": {"source": "a calculated one from the Alexandria database", "space_group": "Pmn2_1", "cell": {"a": 7.241, "b": 5.387, "c": 5.308}, "sites": [["Ag", "2a", 0, 0.1199, 0], ["Re", "2a", 0, 0.6608, 0.4955], ["O", "2a", 0, 0.3503, 0.3961], ["O", "2a", 0, 0.675, 0.8263], ["O", "4b", 0.199, 0.8119, 0.3809]]}}, "notes_on_the_results": {"notes": ["DFT reaches this structure both by itself and after a learned potential has taken the relaxation's first steps. No distortion of lower symmetry was looked for, except any that an order of spins or orbitals brings, so the crystal may be unstable against one.", "Through its 6 O, Ag shares an edge with 1 Re, and corners with 4 Ag (Ag–O–Ag 119°) and 4 Re. Through its 4 O, Re shares an edge with 1 Ag, and corners with 4 Ag.", "The crystal lies 31 meV per atom above another structure of this formula, a measured one (COD 2008824) in space group I4_1/a. That structure has a formation energy of −1.414 eV per atom and 13.9 Å³ per atom, and is listed with 12 atoms in its primitive cell. On its own mesh of k-points, that structure's gap is 2.5 eV in r²SCAN.", "No moments survive from a start with parallel spins.", "The band gap is indirect, from the zone-boundary point k = (0, 0.5, 0) to the zone-boundary point k = (0.5, 0.5, 0.5). The least direct gap lies at a point near k = (0, 0.5, 0.29). Here k is in the reciprocal axes of the conventional cell."]}, "run_times": {"relaxation_and_ground_state": ["The learned potential PET-MAD, first guess at the structure, which DFT may not use (12 atoms): 11 s on 4 vCPUs (AMD EPYC).", "Our DFT code, r²SCAN single point, 4 runs (12 atoms): from 9 s (36 k-points) to 31 s (72 k-points, spin-polarised) on 4 vCPUs (Intel Xeon), summing to 87 s.", "Our DFT code, r²SCAN relaxation, 2 runs (12 atoms, 6 steps): 19 s (36 k-points) and 27 s (72 k-points) on 4 vCPUs (Intel Xeon).", "Our DFT code, r²SCAN single point with band energies (12 atoms, 72 k-points, bands at 92 k-points): 16 s on 16 vCPUs (Intel Xeon).", "Our DFT code, r²SCAN single point with band energies (12 atoms, 72 k-points, bands at 29 k-points): 26 s on 4 vCPUs (Intel Xeon).", "Our DFT code, r²SCAN+SOC single point with band energies, 2 runs (12 atoms, 36 k-points): 13 s (bands at 15 k-points) and 14 s (with a search for the band edges over many further k-points) on 16 vCPUs (Intel Xeon).", "Together these used 23 vCPU-minutes."]}}